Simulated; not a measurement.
{"formula": "PtCdSn", "space_group": "R-3m", "property": "band gap", "method": {"name": "HSE06, without phonons or spin–orbit coupling", "program": "dft", "known_error": "In our tests HSE06 closed several narrow gaps, of up to 0.3 eV, and an optical one of 0.75 eV. A zero can also be false where the real crystal has a lower symmetry."}, "structure": {"cell": {"a": 4.527, "c": 22.093}, "sites": [["Pt", "6c", 0, 0, 0.2426], ["Cd", "6c", 0, 0, 0.3699], ["Sn", "6c", 0, 0, 0.1192]], "relaxed_in": "r²SCAN", "starting_structure": "a calculated one from the Alexandria database"}, "values": {"band_gap_eV": 0.0, "band_gap_with_spin_orbit_eV": null}, "ground_state": {"method": "r²SCAN", "program": "dft", "energy_above_hull_meV_per_atom": 0, "band_gap_eV": 0.0, "band_gap_with_spin_orbit_eV": 0.0, "magnetic_order": "none"}, "notes_on_the_results": {"notes": ["HSE06 with spin–orbit coupling wasn't run, since so plain a metal would have no gap with it either."]}, "run_times": {"this_property": ["HSE06 single point with band energies (6 atoms, 108 k-points, bands at 6 k-points): 11 s on 16 vCPUs (AMD EPYC)."]}}